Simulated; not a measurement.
{"formula": "LiCoO2", "space_group": "R-3m", "property": "relaxed structure and ground state", "method": {"name": "rVV10", "program": "VASP 6.6.1", "in_general": "The crystal is relaxed with density functional theory in VASP, a plane-wave PAW code, using rVV10, a nonlocal van der Waals functional, with spin. DFT starts from a learned potential's guess (PET-MAD or PET-OMat) where that lies near the starting structure, and from the starting structure too where the guess goes far. A few collinear magnetic orders are tried wherever a moment survives, and the relaxation keeps the starting symmetry unless such an order lowers it. All this is at 0 K, for perfectly ordered crystals, without zero-point energy, spin–orbit coupling or a Hubbard U. VASP gives the energies, forces and stresses, and our own optimiser moves the atoms and the cell, with the stress corrected for the finite cutoff."}, "values": {"volume_Å3_per_atom": 8.3, "density_g_per_cm3": 4.89, "formation_energy_eV_per_atom": -1.682, "band_gap_eV": 1.07, "least_direct_gap_eV": 1.11, "magnetic_order": "none"}, "structure": {"cell": {"a": 2.867, "c": 13.999}, "sites": [["Li", "3a", 0, 0, 0], ["Co", "3b", 0, 0, 0.5], ["O", "6c", 0, 0, 0.2401]], "relaxed_in": "rVV10", "starting_structure": "a measured one from the Crystallography Open Database", "before_relaxation": {"space_group": "R-3m", "cell": {"a": 2.815, "c": 14.052}, "sites": [["Li", "3a", 0, 0, 0], ["Co", "3b", 0, 0, 0.5], ["O", "6c", 0, 0, 0.2397]]}}, "measured": ["Measured at 298 K: a = 2.815 Å and c = 14.052 Å (Lin et al., Crystal Growth & Design, 2012; COD 4505482). The relaxed volume is 3.3% larger. In the measured cell, the relaxed fractional coordinates put every atom within 0.01 Å of its measured place."], "notes_on_the_results": {"notes": ["Relaxed LiCoO₂: space group R-3m, 4 atoms in the primitive cell, 8.30 Å³ per atom, 4.89 g/cm³", "Neighbours: Li has 6 O at 2.11 Å [LiO₆ octahedron, angles 86 to 94°]. Co has 6 O at 1.95 Å [CoO₆ octahedron, angles 85 to 95°]. O has 3 Co at 1.95 Å and 3 Li at 2.11 Å. The shortest Li–Co distance is 2.86 Å, Li–Li 2.87 Å and Co–Co 2.87 Å.", "Formation energy: −1.682 eV per atom, from bcc Li (space group Im-3m), ferromagnetic hcp Co (space group P6_3/mmc) and O₂ molecules.", "Magnetism: no moments. No lower state came from starting with parallel or opposed spins.", "Band gap (rVV10): 1.07 eV, indirect, from a point near k = (0.19, 0, 1.19) to a point near k = (0.28, 0, 1.1). At their nearest, the two edges' k-points lie 0.22 Å⁻¹ apart. The least direct gap is 1.11 eV, at a point near k = (0.26, 0, 1.09). Here k is in the reciprocal axes of the conventional cell."]}, "run_times": {"this_calculation": ["VASP, rVV10 single point, 8 runs: from 10 s (4 atoms, 108 k-points, light settings) to 11 min (4 atoms, 432 k-points, spin-polarised, light settings) on 16 vCPUs, summing to 31 min.", "The learned potential PET-OMat, finite-difference Hessian to precondition DFT's relaxation (4 atoms): 8 s on 4 vCPUs (AMD EPYC).", "VASP, rVV10 relaxation (4 atoms, 196 k-points, 4 steps): 40 s on 16 vCPUs (Intel Xeon).", "VASP, rVV10 single point with band energies (4 atoms, 256 k-points, bands at 190 k-points): 36 s on 16 vCPUs (AMD EPYC).", "Together these used 8.6 vCPU-hours."]}}